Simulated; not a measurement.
{"formula": "ScRuH3", "space_group": "Cmc2_1", "property": "Mössbauer parameters", "of": {"nucleus": "99Ru"}, "method": {"name": "r²SCAN", "program": "dft", "known_error": "In our tests its isomer shifts missed 11 measured ones by 0.06 mm/s on average, of a range of 1.9."}, "notes": ["The parameters are for atoms at rest. Velocities are for the γ ray of 89.4 keV. The coupling is eQVzz, for the excited level's tabulated quadrupole moment Q of +231 mb (Stone, IAEA, INDC(NDS)-0833, 2021).", "The isomer shift is against Ru metal, from the density at the nucleus by a straight line that is fitted to the measured shifts of 11 sites. Four of those are complex ions, which we calculated in salts of our own choice. We haven't compared this nucleus's calculated couplings with measured ones."], "values": {"sites": {"Ru": {"isomer_shift_mm_per_s": -0.31, "quadrupole_coupling_mm_per_s": 0.93, "Vzz_1e21_V_per_m2": 12.0, "asymmetry": 0.4, "Vzz_axis": "along a"}}}, "structure": {"cell": {"a": 3.295, "b": 11.264, "c": 4.675}, "sites": [["Sc", "4a", 0, 0.1343, 0], ["Ru", "4a", 0, 0.4172, 0.0034], ["H", "4a", 0, 0.0496, 0.5834], ["H", "4a", 0, 0.3091, 0.2485], ["H", "4a", 0, 0.3094, 0.7542]], "relaxed_in": "r²SCAN", "starting_structure": "a calculated one from the Alexandria database"}, "ground_state": {"method": "r²SCAN", "program": "dft", "energy_above_hull_meV_per_atom": 0, "magnetic_order": "none"}, "notes_on_the_results": {"notes": ["By Löwdin's projections, Ru's d orbitals hold 7.49 electrons, and dxy + dx²−y² − (dxz + dyz)/2 − dz² is +0.10, with z along the axis of Vzz. These counts move charge from anions to cations, so they compare only between sites with like neighbours, and to about 0.03 electron. A positive imbalance makes Vzz more positive, but uneven p orbitals, which aren't counted, often outweigh it.", "The remaining notes are on the crystal's structure and ground state.", "At its size, the gap in r²SCAN is typically 20 to 40% too narrow, by our tests, and can be under half the real one."]}, "run_times": {"this_property": ["r²SCAN single point with electric field gradients (10 atoms, 480 k-points): 15 s on 4 vCPUs (Intel Xeon).", "r²SCAN single point (10 atoms, 480 k-points): 24 s on 4 vCPUs (Intel Xeon).", "Together these used 2.6 vCPU-minutes."]}}